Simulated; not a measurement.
{"formula": "Mg3Fe4Mo6O24", "space_group": "P-1", "property": "refractive index and optical absorption", "method": {"name": "r²SCAN+U by independent particles, moved to HSE06's gap, without excitons, local fields, phonons or spin–orbit coupling", "program": "dft", "known_error": "We have no test on magnets, and in our tests on 54 other crystals with direct gaps over 1.2 eV, it missed the refractive index measured below the gap by 3% on average."}, "notes": ["In a magnet one shift for all transitions is crude, and those within an ion's own shell, which colour many such crystals, are missing.", "The onsets share the error of HSE06's gap. In our tests on 44 magnetic insulators of 3d metals, HSE06 missed the measured gap, mostly an edge of absorption, by 0.7 eV on average, and was usually too wide.", "The remaining notes are on the crystal's structure and ground state.", "The gap in r²SCAN+U may be too narrow, but a U on Mo or W can also open a gap in a crystal that is really a metal.", "r²SCAN+U can choose the wrong magnetic order, or give one to a crystal that really has none."], "caution": "Some of these results are doubtful; see the notes after them.", "values": {"refractive_index_at_long_wavelengths": 2.17, "electronic_permittivity": 4.7, "refractive_index_at_589_nm": 2.36, "refractive_index_at_589_nm_by_polarisation": {"at 42° from b": 2.28, "at 50° from b": 2.37, "at 36° from a": 2.44}, "birefringence_at_long_wavelengths": 0.092, "birefringence_at_589_nm": 0.16, "abbe_number": null, "onset_of_direct_absorption_at_1_per_μm_eV": 1.99, "onset_above_band_gap_eV": 0.07, "onset_of_direct_absorption_at_10_per_μm_eV": 3.93, "direct_absorption_at_589_nm_per_μm": 2.2, "efficiency_of_an_ideal_solar_cell_0.5_μm_thick_by_direct_absorption_percent": 21.6}, "structure": {"cell": {"a": 7.327, "b": 7.96, "c": 9.145, "alpha": 103.52, "beta": 104.39, "gamma": 101.13}, "sites": [["Mg", "1a", 0, 0, 0], ["Mg", "2i", 0.2529, 0.7983, 0.2247], ["Fe", "2i", 0.0675, 0.7026, 0.499], ["Fe", "2i", 0.3991, 0.4495, 0.1212], ["Mo", "2i", 0.091, 0.5675, 0.8629], ["Mo", "2i", 0.2351, 0.1795, 0.7728], ["Mo", "2i", 0.4043, 0.2576, 0.438], ["O", "2i", 0.0023, 0.2595, 0.7211], ["O", "2i", 0.0397, 0.5785, 0.6582], ["O", "2i", 0.1288, 0.7983, 0.9847], ["O", "2i", 0.1544, 0.5254, 0.1117], ["O", "2i", 0.1537, 0.9578, 0.6595], ["O", "2i", 0.2286, 0.1706, 0.9662], ["O", "2i", 0.2389, 0.2713, 0.5526], ["O", "2i", 0.2791, 0.0628, 0.2776], ["O", "2i", 0.326, 0.4958, 0.8849], ["O", "2i", 0.3669, 0.7728, 0.4645], ["O", "2i", 0.4344, 0.4274, 0.3442], ["O", "2i", 0.4919, 0.2391, 0.7987]], "relaxed_in": "r²SCAN+U (U = 2.5 eV on Fe and 2.7 eV on Mo)", "starting_structure": "a calculated one from the Materials Project"}, "ground_state": {"method": "r²SCAN+U", "program": "dft", "energy_above_hull_meV_per_atom": 75, "magnetic_order": "antiferromagnetic"}, "notes_on_the_results": {"notes": ["Every transition is moved up by 0.39 eV, which makes the least direct gap 1.92 eV, as in HSE06. That is also its band gap.", "The transition across r²SCAN+U's least direct gap is forbidden or nearly so: its Kane energy 2|p|²/m is under 0.01 eV. The first transition at that point whose mean Kane energy is 1 eV or more lies 2.93 eV higher.", "Some polarisation reaches 1 per μm at 1.96 eV, and at 2.15 eV all of them do, a spread of 0.18 eV. The first polarisation lies at 11° from b and the last at 44° from a, 70° apart.", "Up to 9 eV, the mean ε₂, smoothed by 0.1 eV, has peaks of 1.1 at 2.5 eV, 0.81 at 3.2 eV and 5.3 at 5.7 eV.", "Light of 589 nm lies above the direct gap, so the index there is the real part of a complex one, which we haven't tested and which can change fast with the wavelength. The mean index doesn't rise from 656 nm to 486, where it is 2.33 and 2.30, so it has no Abbe number.", "Sunlight (AM1.5G) offers 16.5 mA/cm² above the band gap of 1.92 eV, of which a film 500 nm thick on a mirror, with no reflection at its front, absorbs 14.6. With only the radiative loss of a perfect absorber with that gap, a film's efficiency would be 21.6%.", "HSE06 can hold up moments and open a false gap in a compound of a 4d or 5d metal that is really a metal, as many ruthenates and molybdates are.", "The remaining notes are on the crystal's structure and ground state.", "The crystal's relaxation moved far from the starting structure.", "A U works against bonds between atoms of Mo or W, and favours moments in their place. In this crystal, atoms of Mo or W have moments, and their polyhedra share edges or faces. Not all such neighbours really bond. But if these do, their moments, their couplings and the gap may be false, and a form with shorter bonds may be more stable. An oxide may also seem much more stable than it is: of 36 with such moments, the U lowered the energy above the hull in 28, and by over 100 meV per atom in 11."]}, "run_times": {"this_property": ["HSE06 single point, 2 runs (74 atoms, 6 k-points, spin-polarised): 2.2 to 2.7 min each on 32 vCPUs (Intel Xeon).", "PBEsol+U single point, 2 runs (74 atoms, 4 k-points, spin-polarised): 11 to 14 s each on 16 vCPUs.", "PBEsol+U search for the lowest filling of the orbitals (74 atoms, 4 k-points, spin-polarised, light settings): 7.4 min on 16 vCPUs (AMD EPYC).", "r²SCAN+U single point with independent-particle optics (74 atoms, 48 k-points, 633 bands, k·p interpolation between the k-points, spin-polarised): 5.7 min on 16 vCPUs (AMD EPYC).", "r²SCAN+U single point with independent-particle optics (74 atoms, 48 k-points, 1 k-point for the optics, 202 empty bands, spin-polarised): 22 min on 16 vCPUs (AMD EPYC).", "Together these used 12 vCPU-hours."]}}